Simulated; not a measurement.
{"film": "Ir", "face": "Ir(111)", "precursor": "Ir(hfac)(CO)2", "co_reactants": ["(CH3)3CNH2"], "abbreviations": {"Hhfac": "hexafluoroacetylacetone (enol), C5H2O2F6", "hfac": "hexafluoroacetylacetonate, C5HO2F6"}, "about": "A calculated cycle of thermal atomic layer deposition (ALD), in growth on one face of the film itself, so it says nothing of nucleation on another material. Its values are calculated, and use a measurement only where they say so. The precursor and the process may never have been tried, and volatility wasn't calculated. * marks an adsorbed species, (g) a gas and (s) a solid. Formulas show which atoms are joined, and no multiple bonds.", "caveat": "In rev-vdW-DF2's tests of this slab with Cl, CO and an adatom, a finer k-mesh than the energies' moved an energy of adsorption by up to 0.02 eV (1.0%), a wider cell (where the site was the same) by 0.05 eV (2.3%), and more held layers by 0.06 eV (2.9%), where the percentages are of those energies' mean size.", "series": ["Thermal ALD on Ir(111) with (CH3)3CNH2, in which the metal's precursor changes", "Thermal ALD on Ir(111) from Ir(hfac)(CO)2, in which the co-reactant changes", "Thermal ALD from Ir(hfac)(CO)2 and (CH3)3CNH2, in which the film or its face changes"], "conditions": "Ir(hfac)(CO)2 at 10 Pa for 2 s, then (CH3)3CNH2 at 100 Pa for 10 s, each followed by 5 s in vacuum.", "method": {"slab": "The slab was cut from the crystal at rev-vdW-DF2's lattice (a = 3.859 Å), and is 11.1 Å thick, with its lowest 67% of atoms held.", "dft": "Plane-wave PAW DFT in our DFT code. Each adsorbed fragment and each step was calculated alone on a slab about 11 to 14 Å wide. Learned potentials proposed poses and paths, and rev-vdW-DF2 gave the structures and the adsorbates' harmonic vibrations. r²SCAN+rVV10, optB88-vdW and RPBE are single points on those. optB88-vdW is close kin to rev-vdW-DF2, so their agreement shows little. RPBE has no dispersion, and can leave a molecule unbound on those structures, which acts as a false barrier to its landing, so its kinetics means little for bulky precursors.", "network": "The steps were listed by rule: the loss of each ligand, the scissions of small fragments, chosen transfers of H and of ligands, and the ways to volatile products. A step outside that list may be faster. A metal complex or silane that any of our cycles doses is taken only in the pose in which it lands, even where a step makes it on the face. Some have a form that is lower by 0.2 to about 2 eV, so such a step can be far too slow. A larger ligand breaks down only by the one or two routes that a rough search with the learned potential PET-MAD found easiest, and takes H in one order. That choice matters: for one Ru precursor, adding other cycles' carbon fragments cut the growth 7 to 600 times, and the precursor's own deposition thousands of times.", "rates": "Harmonic transition-state theory, on the adsorbates' own modes less a saddle's lowest, with those under 50 cm⁻¹ raised to that, and ideal gases with their full entropy. There's no tunnelling, and equivalent paths count once. Diffusion and a molecule's landing in its adsorbed state are assumed to have no barrier. An atom joins or leaves a solid, with no barrier, as a bare adatom. On a flat face a lone one usually lies well above the solid, so the last ligand may leave more easily at a real step or island. A metal atom can also do so with one of the face's O, as at a kink, and in a further run with one halogen. Either can give etching, which may or may not be real. Where DFT's layers of a compound film's own elements, or of Al or Zn, gather into islands, atoms also pass straight between those and the solids, which can speed etching as well as growth, though a step's values are a lone adatom's. Other atoms first have to leave theirs.", "simulation": "Our own mean-field rate equations, with 15 sites a nm² and nothing fitted to measurements, ran from the clean face for up to 100 cycles. Residues can go on building up for thousands, so even a growth that isn't marked as still changing may later fall, or stop. By-products never return, one with a metal, Si or B but no C or H leaves no faster than its vapour pressure in that functional allows (where it isn't also a reactant, and the calculated solids and 100 Pa of O2 can make it up; RPBE's is often many powers of ten above the others', and can give false etching), and the face keeps its structure. In a cycle, residues stay on top and block the face, and a solid that their chemical potentials favour is only noted. The precursor was also run by itself, on the steps that all its cycles on this face share, and once more with its metal's carbides, nitrides, oxides and phosphides free to grow and one atomic layer of the film within reach. Any carbon of its own can also become graphite, with no barrier, in a third such run, and in no other. In those three its own O, and its N except on a nitride, are crowded as its other fragments are. No other solid has a surface of its own, so the model can miss the growth of an oxide that ends a real window. The cycles ended sooner only where they repeated exactly, or were very slow to integrate. Any others are marked as still changing if their deposit varied by over 5% plus 0.005 atoms a nm² in the last 30, unless they swing. A swing's mean can depend on the time steps. Bare foreign adatoms that are under 1e-20 a site name no solid, unless the face also holds islands of them, or bare carbon chains.", "crowding": "A fragment's binding weakens as in DFT's layers of it, or of one with the same two or more atoms other than H, and steeply beyond the densest, which a small cell can make too sharp for a large ligand. Any other, and NH3, is raised by the layer's spreading pressure times its van der Waals footprint, and if it's volatile by at most its binding. Any attraction in DFT's layers is left out, unless single atoms gather into islands. A gas with a calculated vapour pressure counts as volatile above 1e-4 Pa, a sharp switch that can itself start or stop the growth. Only this cycle's own layers lend their curves, so another cycle on this face may crowd the same fragment differently. A molecule that may lie on top of the layer takes almost no room, so one that evaporates slowly can pile up past a layer. A metal complex's saddle is raised as its reactants are, and any other by the mean of its two sides. There are no hydrogen bonds between unlike species, so NH3 and H2O are hindered too much. In 5678 of our rev-vdW-DF2 calculations of a fragment or a saddle in a layer of another, made after this rule was chosen, the mean rise was 0.52 eV, and 0.80 eV by this rule, whose mean error was 0.50 eV (77% of the rises' mean size). 40% of those layers were of O, CO, Cl or F, and 75% on pure metals. A full layer can jam, since a step's products need their whole size in it, which can give a false lack of growth. Growth can be very sensitive to those sizes: making one residue 7% smaller cut one cycle's a hundredfold, and giving fragments that differ only in H their own sizes, in place of one, moved some onsets by over 200 K, in several functionals alike. The model also assumes that H crowds only H, that bare metal atoms crowd only each other, that a co-reactant's own O, N, halogen, Si, B, Al or Zn species crowd only each other (but for O beside a halide or oxide precursor), and that all the rest crowd each other. In DFT's layers those groups do crowd each other. The assumption stands in for a real layer's defects and for reactions on top of it, so the groups' amounts can add up to more than a real face holds. One further run has a single group. Where a layer was calculated in two cells, and its lone fragment binds more strongly in the wider one than in the narrower, that gain is left out, as is any smaller repulsion."}, "checks_against_measurements": ["This model missed our pass mark against published processes (70% of each outcome right, and temperatures within 50 K, better than guessing their median and 75% in order). So did an earlier version, whose cases guided its changes. It ran at its own doses, on flat faces, and is fitted to no case, but wasn't built blind to any. Growth counted, self-limited or not, at any temperature that the paper tried, unless one foreign solid stayed favoured. The figures are rev-vdW-DF2's. Its new cases are too few for a pass. Of 6 processes that grew the metal, it grew it in 3, but all of those are just old cases with one more dose. In 6 that grew an oxide or a nitride, it grew no metal, but nothing else either. For 7 precursors, its temperatures of decomposition were a mean 219 K from the published ones (42% of the absolute temperature; +162 K with its sign), or 120 K (23%; +40 K) if their carbon can become graphite, against 85 K for guessing their median. Many of the published ones are only upper bounds, and one is disputed. On the old cases, which are no test of the changes, it grew the metal in 19 of the 24 that did (RPBE in 4, and rev-vdW-DF2 in 2 if every adsorbate crowds every other), and wrongly in 3 of the 11 that didn't. It was off by 78 K (16%; +58 K) in 18 lowest reported temperatures of growth, against 47 K for guessing, and by 267 K (50%; +255 K) in 8 of decomposition, or 126 K (24%; +37 K) with graphite, against 86 K. Temperatures outside 50 to 650 °C count as those ends, and without graphite 9 of the 15 precursors didn't decompose below 650 °C. Most of the processes that grew the metal burn the ligands of Ru, Rh or Ir, and none confirms the model's growth from a chloride, or of a silicide or an aluminide.", "Against the tabulated enthalpies of 26 whole reactions of 12 precursors (halides, carbonyls and RuO₄), for each molecule of precursor, the mean absolute error was 1.57 eV (47% of the mean size) in rev-vdW-DF2, 1.59 (47%) in r²SCAN+rVV10, 1.94 (57%) in optB88-vdW and 1.76 (52%) in RPBE. Every one was too far uphill in every method, so the methods' spread doesn't show this error. VASP repeated three of them in all but RPBE, and was a further 0.05 to 0.36 eV uphill (2% to 13% of the error). In rev-vdW-DF2, 93 differences between them of over 0.3 eV (5.1 on average) were 15% off, and 95% had the right sign. So rev-vdW-DF2 missed our pass mark (0.5 eV and 15%). For 3 that burn two precursors' ligands, the mean absolute error was 5.53 eV (8.9% of the mean size) in rev-vdW-DF2, 4.46 (7.1%) in r²SCAN+rVV10, 5.67 (9.1%) in optB88-vdW and 4.88 (7.8%) in RPBE. So rev-vdW-DF2 missed our pass mark (the same).", "Against 15 barriers of small molecules on Ru, Rh, Ir and NiAl, derived from measurements (three are those of functionals that match molecular beams, one of them RPBE), the mean absolute error was 0.41 eV (46% of the mean size) in rev-vdW-DF2, 0.50 (55%) in r²SCAN+rVV10, 0.35 (39%) in optB88-vdW and 0.16 (18%) in RPBE. On average rev-vdW-DF2 put the 7 from the gas 0.56 eV (77%) too low, the 5 splittings on the surface 0.29 eV (31%) too low and the 3 recombinations 0.28 eV (22%) too high. In rev-vdW-DF2, 29 differences between them of over 0.2 eV (0.87 on average) were 58% off, and 86% had the right sign. So rev-vdW-DF2 missed our pass mark (0.2 eV and 25%, with differences under 50% off and 85% right in sign). RPBE met it. Trends between faces are barely tested. No measured case had a halogen, a precursor or a large ligand, or was on Mo or a silicide.", "Against 9 binding energies of H, O and small molecules on Ru, Rh and Ir, derived from measurements, the mean absolute error was 0.33 eV (29% of the mean size) in rev-vdW-DF2, 0.49 (43%) in r²SCAN+rVV10, 0.33 (29%) in optB88-vdW and 0.29 (25%) in RPBE. In rev-vdW-DF2, all of them were too strong. RPBE's error is mostly that of NH₃ and two alkanes, which it binds too weakly or not at all. In rev-vdW-DF2, 7 differences between them of over 0.2 eV (0.61 on average) were 25% off, and 100% had the right sign. So rev-vdW-DF2 missed our pass mark (0.2 eV and 25%, with differences under 50% off and 85% right in sign). Trends between faces are barely tested. No measured case had a halogen, a precursor or a large ligand, or was on Mo or a compound."], "this_network": {"fragments": 96, "steps": {"with a saddle": 149, "with an estimated top": 3, "dropped, since a fragment of theirs falls apart by itself": 1}, "layers": 18}, "how_steps_are_given": "Each functional's list is the reaction energy and the barrier (electronic, in eV), and log10 of the rate constant per second at 200, 300 and 400 °C. All are for the bare face, and count from reactants that lie apart, so crowding changes them. A rate is the constant times each reactant's coverage, and a landing's is for one site at its dose's pressure. The bonds and the prefactor are rev-vdW-DF2's, and the prefactor goes with the electronic barrier at 300 °C. The lists of fastest steps rank only scissions, chosen transfers and desorption, and not additions or most other reverse steps, which may be faster.", "cycle": {"simulation": "rev-vdW-DF2's at 625 °C", "outcome": "self-limited growth, with solid C favoured", "its last cycle's balance for each Ir atom, to two figures, without traces but with side reactions, which an endless supply of gas can make huge": "Ir(hfac)(CO)2(g) + 110 (CH3)3CNH2(g) → Ir(s) + 0.048 CF3CHO(g) + 170 C2H2(g) + 110 HCN(g) + 4 CO(g) + 390 H2(g) + 5.8 HF(g)", "route": "One closed route along that cycle's net flows, for one unit of Ir. Others run beside it, so its net reaction needn't be the balance.", "net": {"reaction": "Ir(hfac)(CO)2(g) + 9/7 (CH3)3CNH2(g) → Ir(s) + 24/7 C2H2(g) + 9/7 HCN(g) + 4 CO(g) + 1/2 H2(g) + 6 HF(g)", "electronic energy, and free energy at 200, 300 and 400 °C with each gas at 1 bar, in eV": {"rev-vdW-DF2": [13.07, 2.38, 0.4, -1.59], "r²SCAN+rVV10": [14.44, 3.75, 1.77, -0.22], "optB88-vdW": [12.74, 2.06, 0.08, -1.91], "RPBE": [10.68, 0.0, -1.98, -3.97]}, "agreement": "The functionals disagree on the sign at 300 °C, where they differ by up to 3.75 eV, or 355% of its mean size.", "by_other_methods": {"about": "Enthalpy at 298 K, partly from measurement. The gases and the solid's free atoms are in each method, in Gaussians, with rev-vdW-DF2's vibrations. The atoms condense by their elements' measured enthalpies of sublimation (CRC Handbook, 2000), and a compound forms from its elements in rev-vdW-DF2. It has no spin–orbit coupling, whose lowering of a heavy atom would put deposition further downhill. No rate or simulation uses it. Against the tabulated enthalpies of 12 reductions of gaseous halides and oxides by H₂, the mean absolute error was 0.46 eV (20% of the mean size) in ωB97M-V, 0.55 (23%) in ωB97M(2) and 0.35 (15%) in CCSD(T). So ωB97M-V missed our pass mark (0.5 eV and 15%). On the 26 reactions by which the slabs' methods were checked, the mean absolute error was 0.72 eV (21% of the mean size) in ωB97M-V, 0.85 (25%) in ωB97M(2) and 0.32 (9.4%) in CCSD(T). On the 3 that burn ligands, the mean absolute error was 1.68 eV (2.7% of the mean size) in ωB97M-V, 1.68 (2.7%) in ωB97M(2) and 0.32 (2.1%) in CCSD(T) (on the 1 that gave a value). No scored case had Rh or Ir.", "enthalpy_at_25_°C_eV": {"CCSD(T)": 9.52, "ωB97M-V": 10.29, "ωB97M(2)": 10.6}}}, "doses": [{"dose": "Ir(hfac)(CO)2", "sum": "Ir(hfac)(CO)2(g) + 3 C* → Ir(s) + 4 CO(g) + 1/2 H2(g) + 6 CF*", "steps": [{"step": "Ir(hfac)(CO)2(g) → Ir(hfac)(CO)2*", "rev-vdW-DF2": [-2.85, 0.0, 3.6, 3.5, 3.5], "r²SCAN+rVV10": [-3.62, 0.0, 3.6, 3.5, 3.5], "optB88-vdW": [-2.84, 0.0, 3.6, 3.5, 3.5], "RPBE": [-0.07, 0.0, -2.3, -2.4, -2.4]}, {"step": "Ir(hfac)(CO)2* → Ir(hfac)(CO)* + CO*", "rev-vdW-DF2": [-0.17, 0.32, 9.6, 10.3, 10.7], "r²SCAN+rVV10": [-0.23, 0.28, 10.1, 10.6, 11.0], "optB88-vdW": [-0.2, 0.3, 9.8, 10.4, 10.8], "RPBE": [-0.38, 0.22, 10.6, 11.1, 11.4], "bonds_at_the_saddle": "Ir–C 2.92 Å", "log10_prefactor": 13.1}, {"step": "Ir(hfac)(CO)* → Ir(hfac)* + CO*", "rev-vdW-DF2": [-0.08, 0.44, 8.3, 9.2, 9.9], "r²SCAN+rVV10": [0.15, 0.65, 6.2, 7.4, 8.3], "optB88-vdW": [-0.07, 0.43, 8.5, 9.4, 10.0], "RPBE": [-1.31, 0.0, 13.0, 13.1, 13.1], "bonds_at_the_saddle": "Ir–C 2.72 Å", "log10_prefactor": 13.1}, {"step": "Ir(hfac)* → Ir(CF3C(O)CC(CF3)O)* + H*", "rev-vdW-DF2": [0.0, 1.24, 1.0, 2.9, 4.4], "r²SCAN+rVV10": [-0.38, 1.02, 3.4, 5.0, 6.1], "optB88-vdW": [0.13, 1.4, -0.7, 1.6, 3.2], "RPBE": [1.36, 2.58, -13.3, -8.8, -5.6], "bonds_at_the_saddle": "C–H 1.50 Å", "log10_prefactor": 13.9}, {"step": "Ir(CF3C(O)CC(CF3)O)* → Ir* + CF3C(O)CC(CF3)O*", "rev-vdW-DF2": [0.37, 1.01, 2.5, 4.5, 5.8], "r²SCAN+rVV10": [0.48, 1.1, 1.5, 3.6, 5.1], "optB88-vdW": [0.31, 0.95, 3.2, 5.0, 6.3], "RPBE": [0.12, 0.87, 4.0, 5.7, 6.8], "bonds_at_the_saddle": "Ir–O 2.61 Å", "log10_prefactor": 13.4}, {"step": "CF3C(O)CC(CF3)O* → CC(CF3)O* + CF3CO*", "rev-vdW-DF2": [-0.19, 0.61, 6.9, 7.9, 8.6], "r²SCAN+rVV10": [-0.28, 0.56, 7.4, 8.3, 9.0], "optB88-vdW": [-0.11, 0.7, 5.9, 7.1, 7.9], "RPBE": [-0.24, 0.77, 5.0, 6.4, 7.3], "bonds_at_the_saddle": "C–C 1.98 Å", "log10_prefactor": 13.2}, {"step": "CC(CF3)O* → CF3CO* + C*", "rev-vdW-DF2": [-0.12, 0.64, 6.4, 7.6, 8.4], "r²SCAN+rVV10": [-0.22, 0.62, 6.6, 7.8, 8.6], "optB88-vdW": [-0.13, 0.65, 6.3, 7.5, 8.4], "RPBE": [-0.18, 0.63, 6.5, 7.7, 8.5], "bonds_at_the_saddle": "C–C 2.04 Å", "log10_prefactor": 13.3}, {"step": "CF3CO* → CCF3* + O*", "times": "2", "rev-vdW-DF2": [-0.44, 1.4, -1.5, 1.0, 2.8], "r²SCAN+rVV10": [-0.5, 1.47, -2.3, 0.4, 2.2], "optB88-vdW": [-0.38, 1.46, -2.1, 0.5, 2.4], "RPBE": [-0.24, 1.62, -3.9, -0.9, 1.1], "bonds_at_the_saddle": "O–C 1.84 Å", "log10_prefactor": 13.3}, {"step": "CCF3* → CCF2* + F*", "times": "2", "rev-vdW-DF2": [0.48, 1.13, 1.0, 3.1, 4.5], "r²SCAN+rVV10": [0.43, 1.17, 0.5, 2.7, 4.2], "optB88-vdW": [0.47, 1.11, 1.2, 3.2, 4.7], "RPBE": [0.61, 1.31, -1.0, 1.4, 3.1], "bonds_at_the_saddle": "C–F 1.97 Å", "log10_prefactor": 13.0}, {"step": "CCF2* → CCF* + F*", "times": "2", "rev-vdW-DF2": [0.75, 0.89, 3.7, 5.3, 6.4], "r²SCAN+rVV10": [0.74, 0.89, 3.7, 5.3, 6.4], "optB88-vdW": [0.7, 0.86, 4.1, 5.6, 6.7], "RPBE": [0.74, 1.0, 2.5, 4.3, 5.6], "bonds_at_the_saddle": "C–F 1.92 Å", "log10_prefactor": 13.1}, {"step": "CCF* → CF* + C*", "times": "2", "note": "Its top is the highest of several saddles.", "rev-vdW-DF2": [-1.06, 0.51, 7.7, 8.6, 9.2], "r²SCAN+rVV10": [-1.18, 0.48, 8.1, 8.9, 9.5], "optB88-vdW": [-1.0, 0.59, 6.9, 7.9, 8.6], "RPBE": [-0.94, 0.6, 6.8, 7.8, 8.6], "bonds_at_the_saddle": "C–C 1.88 Å", "log10_prefactor": 13.1}, {"step": "C* + F* → CF*", "times": "4", "rev-vdW-DF2": [-0.6, 0.97, 2.4, 4.2, 5.5], "r²SCAN+rVV10": [-0.49, 1.09, 1.1, 3.1, 4.6], "optB88-vdW": [-0.56, 0.99, 2.1, 4.0, 5.3], "RPBE": [-0.67, 0.98, 2.3, 4.1, 5.4], "bonds_at_the_saddle": "C–F 1.87 Å", "log10_prefactor": 12.7}, {"step": "C* + O* → CO*", "times": "2", "rev-vdW-DF2": [-1.25, 1.87, -6.5, -3.0, -0.6], "r²SCAN+rVV10": [-1.18, 2.06, -8.5, -4.7, -2.0], "optB88-vdW": [-1.36, 1.87, -6.5, -3.0, -0.6], "RPBE": [-1.66, 1.83, -6.0, -2.6, -0.3], "bonds_at_the_saddle": "C–O 1.82 Å", "log10_prefactor": 13.4}, {"step": "CO* → CO(g)", "times": "4", "rev-vdW-DF2": [2.18, 2.18, -6.5, -2.7, 0.0], "r²SCAN+rVV10": [2.43, 2.43, -9.2, -4.8, -1.8], "optB88-vdW": [2.13, 2.13, -6.0, -2.3, 0.4], "RPBE": [1.8, 1.8, -2.5, 0.7, 2.9], "log10_prefactor": 16.5}, {"step": "2 H* → H2*", "times": "1/2", "rev-vdW-DF2": [0.96, 1.01, 4.0, 6.0, 7.3], "r²SCAN+rVV10": [1.18, 1.19, 2.2, 4.4, 6.0], "optB88-vdW": [0.88, 0.95, 4.7, 6.5, 7.8], "RPBE": [0.77, 0.93, 4.9, 6.7, 7.9], "bonds_at_the_saddle": "H–H 0.76 Å", "log10_prefactor": 14.9}, {"step": "H2* → H2(g)", "times": "1/2", "rev-vdW-DF2": [0.05, 0.05, 11.1, 11.0, 11.0], "r²SCAN+rVV10": [0.06, 0.06, 11.0, 10.9, 10.9], "optB88-vdW": [0.06, 0.06, 11.0, 10.9, 10.9], "RPBE": [-0.02, 0.0, 11.8, 11.6, 11.5], "log10_prefactor": 11.4}, {"step": "Ir* → Ir(s)", "reaction_energy_eV": {"rev-vdW-DF2": -1.83, "r²SCAN+rVV10": -1.93, "optB88-vdW": -1.73, "RPBE": -1.72}}]}, {"dose": "(CH3)3CNH2", "sum": "9/7 (CH3)3CNH2(g) + 6 CF* → 24/7 C2H2(g) + 9/7 HCN(g) + 6 HF(g) + 3 C*", "steps": [{"step": "(CH3)3CNH2(g) → (CH3)3CNH2*", "times": "9/7", "rev-vdW-DF2": [-1.57, 0.0, 5.0, 4.9, 4.9], "r²SCAN+rVV10": [-1.83, 0.0, 5.0, 4.9, 4.9], "optB88-vdW": [-1.62, 0.0, 5.0, 4.9, 4.9], "RPBE": [-0.43, 0.0, 4.1, 3.5, 3.2]}, {"step": "(CH3)3CNH2* → CH3C(CH2)(CH3)NH2* + H*", "times": "9/7", "rev-vdW-DF2": [-0.23, 0.63, 7.0, 8.0, 8.7], "r²SCAN+rVV10": [-0.35, 0.56, 7.8, 8.6, 9.2], "optB88-vdW": [-0.16, 0.75, 5.7, 6.9, 7.8], "RPBE": [0.06, 0.9, 4.2, 5.7, 6.7], "bonds_at_the_saddle": "C–H 1.48 Å", "log10_prefactor": 13.5}, {"step": "CH3C(CH2)(CH3)NH2* → CH3C(CH)(CH3)NH2* + H*", "times": "9/7", "rev-vdW-DF2": [-0.25, 0.37, 10.0, 10.5, 10.9], "r²SCAN+rVV10": [-0.32, 0.31, 10.6, 11.0, 11.3], "optB88-vdW": [-0.17, 0.47, 8.9, 9.6, 10.1], "RPBE": [-0.16, 0.46, 8.9, 9.7, 10.2], "bonds_at_the_saddle": "C–H 1.47 Å", "log10_prefactor": 13.7}, {"step": "CH3C(CH)(CH3)NH2* → CH3C(C)(CH3)NH2* + H*", "times": "9/7", "rev-vdW-DF2": [-0.16, 0.48, 9.4, 10.1, 10.6], "r²SCAN+rVV10": [-0.24, 0.44, 9.9, 10.5, 11.0], "optB88-vdW": [-0.09, 0.55, 8.7, 9.5, 10.1], "RPBE": [-0.1, 0.55, 8.7, 9.5, 10.1], "bonds_at_the_saddle": "C–H 1.50 Å", "log10_prefactor": 14.3}, {"step": "CH3C(C)(CH3)NH2* → CH3C(C)CH3* + NH2*", "times": "9/7", "rev-vdW-DF2": [-0.23, 0.98, 5.4, 7.0, 8.2], "r²SCAN+rVV10": [-0.32, 1.09, 4.2, 6.0, 7.4], "optB88-vdW": [-0.21, 0.89, 6.3, 7.8, 8.9], "RPBE": [-0.14, 0.89, 6.3, 7.8, 8.9], "bonds_at_the_saddle": "C–N 2.55 Å", "log10_prefactor": 15.6}, {"step": "CH3C(C)CH3* → CH3C(C)CH2* + H*", "times": "9/7", "rev-vdW-DF2": [-0.01, 0.75, 5.8, 7.0, 7.9], "r²SCAN+rVV10": [-0.07, 0.71, 6.2, 7.3, 8.1], "optB88-vdW": [0.05, 0.85, 4.7, 6.1, 7.1], "RPBE": [0.14, 0.89, 4.3, 5.7, 6.8], "bonds_at_the_saddle": "C–H 1.47 Å", "log10_prefactor": 13.6}, {"step": "CH3C(C)CH2* → CH3C(C)CH* + H*", "times": "9/7", "rev-vdW-DF2": [0.07, 0.68, 7.1, 8.2, 9.0], "r²SCAN+rVV10": [-0.04, 0.6, 7.9, 8.9, 9.5], "optB88-vdW": [0.15, 0.79, 5.9, 7.2, 8.1], "RPBE": [0.13, 0.74, 6.5, 7.7, 8.5], "bonds_at_the_saddle": "C–H 1.46 Å", "log10_prefactor": 14.2}, {"step": "CH3C(C)CH* → CH3C(C)C* + H*", "times": "9/7", "rev-vdW-DF2": [0.35, 0.85, 5.3, 6.7, 7.7], "r²SCAN+rVV10": [0.31, 0.83, 5.5, 6.9, 7.8], "optB88-vdW": [0.4, 0.94, 4.4, 5.9, 7.0], "RPBE": [0.4, 0.92, 4.6, 6.1, 7.1], "bonds_at_the_saddle": "C–H 1.54 Å", "log10_prefactor": 14.2}, {"step": "CH3C(C)C* → CH3CC* + C*", "times": "9/7", "rev-vdW-DF2": [0.09, 1.1, 2.5, 4.4, 5.9], "r²SCAN+rVV10": [-0.06, 1.11, 2.4, 4.4, 5.8], "optB88-vdW": [0.1, 1.1, 2.5, 4.4, 5.9], "RPBE": [0.11, 1.12, 2.3, 4.3, 5.7], "bonds_at_the_saddle": "C–C 2.18 Å", "log10_prefactor": 14.1}, {"step": "CH3CC* → CH3C* + C*", "times": "9/7", "rev-vdW-DF2": [-0.75, 0.71, 5.7, 6.9, 7.8], "r²SCAN+rVV10": [-0.83, 0.73, 5.4, 6.7, 7.6], "optB88-vdW": [-0.71, 0.77, 5.0, 6.4, 7.3], "RPBE": [-0.67, 0.77, 5.1, 6.4, 7.4], "bonds_at_the_saddle": "C–C 1.92 Å", "log10_prefactor": 13.1}, {"step": "CH3C* → CH2C* + H*", "times": "9/7", "rev-vdW-DF2": [0.2, 0.93, 3.9, 5.5, 6.6], "r²SCAN+rVV10": [0.08, 0.85, 4.8, 6.2, 7.1], "optB88-vdW": [0.26, 1.02, 3.0, 4.7, 5.9], "RPBE": [0.36, 1.09, 2.2, 4.1, 5.4], "bonds_at_the_saddle": "C–H 1.57 Å", "log10_prefactor": 13.6}, {"step": "CH2C* → CHC* + H*", "times": "9/7", "rev-vdW-DF2": [0.66, 1.44, -0.1, 2.3, 4.0], "r²SCAN+rVV10": [0.58, 1.46, -0.4, 2.0, 3.8], "optB88-vdW": [0.72, 1.5, -0.8, 1.7, 3.5], "RPBE": [0.75, 1.55, -1.3, 1.3, 3.1], "bonds_at_the_saddle": "C–H 1.60 Å", "log10_prefactor": 14.9}, {"step": "CF* → C* + F*", "times": "6", "rev-vdW-DF2": [0.6, 1.57, -3.4, -0.5, 1.5], "r²SCAN+rVV10": [0.49, 1.59, -3.5, -0.6, 1.4], "optB88-vdW": [0.56, 1.55, -3.2, -0.3, 1.7], "RPBE": [0.67, 1.65, -4.2, -1.2, 0.9], "bonds_at_the_saddle": "C–F 1.87 Å", "log10_prefactor": 13.3}, {"step": "NH2* → NH* + H*", "times": "9/7", "rev-vdW-DF2": [-0.21, 1.04, 3.8, 5.5, 6.6], "r²SCAN+rVV10": [-0.25, 1.05, 3.7, 5.4, 6.6], "optB88-vdW": [-0.19, 1.1, 3.2, 5.0, 6.2], "RPBE": [-0.15, 1.13, 2.9, 4.7, 6.0], "bonds_at_the_saddle": "N–H 1.36 Å", "log10_prefactor": 14.6}, {"step": "NH* → H* + N*", "times": "9/7", "rev-vdW-DF2": [0.21, 1.19, 2.1, 4.1, 5.5], "r²SCAN+rVV10": [0.14, 1.21, 2.0, 4.0, 5.4], "optB88-vdW": [0.23, 1.24, 1.6, 3.7, 5.1], "RPBE": [0.23, 1.2, 2.1, 4.1, 5.5], "bonds_at_the_saddle": "N–H 1.41 Å", "log10_prefactor": 14.6}, {"step": "CHC* + H* → C2H2*", "times": "9/7", "rev-vdW-DF2": [-0.56, 0.78, 5.0, 6.4, 7.4], "r²SCAN+rVV10": [-0.46, 0.82, 4.5, 6.0, 7.1], "optB88-vdW": [-0.61, 0.83, 4.4, 5.9, 7.0], "RPBE": [-0.61, 0.81, 4.7, 6.1, 7.1], "bonds_at_the_saddle": "C–H 1.48 Å", "log10_prefactor": 13.2}, {"step": "C* + H* → CH*", "times": "39/7", "rev-vdW-DF2": [-0.47, 0.63, 6.5, 7.6, 8.4], "r²SCAN+rVV10": [-0.37, 0.68, 6.0, 7.2, 8.1], "optB88-vdW": [-0.5, 0.66, 6.2, 7.3, 8.2], "RPBE": [-0.54, 0.62, 6.6, 7.7, 8.5], "bonds_at_the_saddle": "C–H 1.53 Å", "log10_prefactor": 13.2}, {"step": "2 CH* → C2H2*", "times": "15/7", "rev-vdW-DF2": [0.63, 1.26, -0.6, 1.8, 3.5], "r²SCAN+rVV10": [0.71, 1.31, -1.2, 1.3, 3.0], "optB88-vdW": [0.56, 1.23, -0.3, 2.0, 3.6], "RPBE": [0.58, 1.23, -0.3, 2.0, 3.6], "bonds_at_the_saddle": "C–C 2.33 Å", "log10_prefactor": 12.9}, {"step": "C2H2* → C2H2(g)", "times": "24/7", "rev-vdW-DF2": [3.06, 3.06, -14.7, -9.2, -5.3], "r²SCAN+rVV10": [3.38, 3.38, -18.1, -12.0, -7.7], "optB88-vdW": [2.89, 2.89, -13.0, -7.7, -4.0], "RPBE": [2.31, 2.31, -6.8, -2.6, 0.3], "log10_prefactor": 17.7}, {"step": "CH* + N* → HCN*", "times": "9/7", "rev-vdW-DF2": [0.89, 1.75, -5.2, -1.9, 0.4], "r²SCAN+rVV10": [0.99, 1.85, -6.3, -2.8, -0.4], "optB88-vdW": [0.82, 1.75, -5.2, -2.0, 0.3], "RPBE": [0.8, 1.7, -4.7, -1.5, 0.7], "bonds_at_the_saddle": "C–N 1.71 Å", "log10_prefactor": 13.5}, {"step": "HCN* → HCN(g)", "times": "9/7", "rev-vdW-DF2": [1.42, 1.42, 2.4, 5.0, 6.7], "r²SCAN+rVV10": [1.67, 1.67, -0.2, 2.8, 4.9], "optB88-vdW": [1.27, 1.27, 3.9, 6.2, 7.8], "RPBE": [0.67, 0.67, 10.3, 11.5, 12.3], "log10_prefactor": 17.4}, {"step": "F* + H* → HF*", "times": "6", "rev-vdW-DF2": [0.08, 0.58, 7.2, 8.2, 8.9], "r²SCAN+rVV10": [0.24, 0.68, 6.2, 7.3, 8.1], "optB88-vdW": [0.11, 0.63, 6.7, 7.8, 8.5], "RPBE": [-0.15, 0.62, 6.9, 7.9, 8.6], "bonds_at_the_saddle": "F–H 1.31 Å", "log10_prefactor": 13.3}, {"step": "HF* → HF(g)", "times": "6", "rev-vdW-DF2": [0.17, 0.17, 11.9, 12.1, 12.2], "r²SCAN+rVV10": [0.22, 0.22, 11.3, 11.6, 11.7], "optB88-vdW": [0.19, 0.19, 11.7, 11.9, 12.0], "RPBE": [0.03, 0.03, 13.0, 13.1, 13.1], "log10_prefactor": 13.5}]}]}, "competing_reactions": {"fastest_steps_of_each_reactant_and_ligand": {"Ir(hfac)(CO)2*": [{"step": "Ir(hfac)(CO)2* → Ir(hfac)(CO)* + CO*", "values": "as above"}, {"step": "Ir(hfac)(CO)2* → Ir(CO)2* + hfac*", "note": "Its top is the highest of several saddles.", "rev-vdW-DF2": [0.14, 0.85, 4.2, 5.8, 6.9], "r²SCAN+rVV10": [0.12, 0.81, 4.6, 6.1, 7.2], "optB88-vdW": [0.18, 0.87, 3.9, 5.6, 6.7], "RPBE": [-0.08, 0.88, 3.9, 5.5, 6.7], "bonds_at_the_saddle": "Ir–O 2.31 Å", "log10_prefactor": 13.3}, {"step": "Ir(hfac)(CO)2* → Ir(CF3C(O)CC(CF3)O)(CO)2* + H*", "rev-vdW-DF2": [-0.1, 1.06, 3.5, 5.3, 6.6], "r²SCAN+rVV10": [-0.16, 1.05, 3.7, 5.4, 6.7], "optB88-vdW": [0.01, 1.18, 2.2, 4.2, 5.6], "RPBE": [-0.15, 1.0, 4.1, 5.8, 7.0], "bonds_at_the_saddle": "C–H 1.47 Å", "log10_prefactor": 14.6}, {"step": "Ir(hfac)(CO)2* → Ir(hfac)(CO)2(g)", "rev-vdW-DF2": [2.85, 2.85, -10.7, -5.4, -1.8], "r²SCAN+rVV10": [3.62, 3.62, -18.9, -12.2, -7.5], "optB88-vdW": [2.84, 2.84, -10.7, -5.4, -1.7], "RPBE": [0.07, 0.07, 13.0, 13.1, 13.1], "log10_prefactor": 19.6}], "(CH3)3CNH2*": [{"step": "(CH3)3CNH2* → CH3C(CH2)(CH3)NH2* + H*", "values": "as above"}, {"step": "(CH3)3CNH2* → (CH3)3CNH2(g)", "rev-vdW-DF2": [1.57, 1.57, 1.7, 4.4, 6.3], "r²SCAN+rVV10": [1.83, 1.83, -1.1, 2.1, 4.4], "optB88-vdW": [1.62, 1.62, 1.2, 4.0, 6.0], "RPBE": [0.43, 0.43, 13.0, 13.1, 13.1], "log10_prefactor": 18.2}], "CO*": [{"step": "CO* → CO(g)", "values": "as above"}, {"step": "CO* → C* + O*", "rev-vdW-DF2": [1.25, 3.12, -20.5, -14.8, -10.8], "r²SCAN+rVV10": [1.18, 3.24, -21.8, -15.9, -11.8], "optB88-vdW": [1.36, 3.23, -21.7, -15.8, -11.7], "RPBE": [1.66, 3.49, -24.5, -18.1, -13.6], "bonds_at_the_saddle": "C–O 1.82 Å", "log10_prefactor": 12.6}], "hfac*": [{"step": "hfac* → CHC(CF3)O* + CF3CO*", "rev-vdW-DF2": [-0.39, 0.44, 8.8, 9.6, 10.2], "r²SCAN+rVV10": [-0.33, 0.55, 7.6, 8.6, 9.3], "optB88-vdW": [-0.39, 0.38, 9.4, 10.1, 10.6], "RPBE": [-1.02, 0.1, 12.4, 12.6, 12.7], "bonds_at_the_saddle": "C–C 2.14 Å", "log10_prefactor": 13.5}, {"step": "hfac* → CF3C(O)CC(CF3)O* + H*", "rev-vdW-DF2": [-0.09, 0.68, 7.6, 8.6, 9.4], "r²SCAN+rVV10": [-0.07, 0.7, 7.4, 8.5, 9.3], "optB88-vdW": [-0.1, 0.78, 6.6, 7.8, 8.6], "RPBE": [-0.44, 0.65, 7.9, 8.9, 9.6], "bonds_at_the_saddle": "C–H 1.54 Å", "log10_prefactor": 14.6}]}, "the_precursor_alone": {"about": "One dose and purge of the precursor on the clean face at 400 °C, in rev-vdW-DF2's simulation.", "gases_given_off_less_taken_up_per_nm2": {"CO(g)": 6.2, "Ir(hfac)(CO)2(g)": -3.1, "CF3CHO(g)": 2.1, "H2(g)": 0.48, "CO2(g)": 0.32, "HF(g)": 0.11, "O2(g)": 0.1}, "left_on_each_nm2": {"CF*": 4.5, "CF3C(O)CC(CF3)O*": 1.1, "O*": 0.77, "CC(CF3)O*": 0.41, "CF3CO*": 0.15}, "one_of_its_routes": "Ir(hfac)(CO)2(g) → Ir(s) + CF3C(O)CC(CF3)O* + 2 CO(g) + 1/2 H2(g)", "steps": [{"step": "Ir(hfac)(CO)2(g) → Ir(hfac)(CO)2*", "values": "as above"}, {"step": "Ir(hfac)(CO)2* → Ir(hfac)(CO)* + CO*", "values": "as above"}, {"step": "Ir(hfac)(CO)* → Ir(CO)* + hfac*", "note": "Its top is the highest of several saddles.", "rev-vdW-DF2": [0.27, 0.68, 5.7, 6.9, 7.8], "r²SCAN+rVV10": [0.24, 0.67, 5.9, 7.1, 7.9], "optB88-vdW": [0.35, 0.74, 5.1, 6.4, 7.4], "RPBE": [0.34, 0.74, 5.1, 6.4, 7.4], "bonds_at_the_saddle": "Ir–O 3.19 Å", "log10_prefactor": 13.0}, {"step": "hfac* → CF3C(O)CC(CF3)O* + H*", "values": "as above"}, {"step": "Ir(CO)* → Ir* + CO*", "rev-vdW-DF2": [0.11, 0.48, 7.4, 8.2, 8.8], "r²SCAN+rVV10": [0.08, 0.45, 7.6, 8.4, 9.0], "optB88-vdW": [0.12, 0.52, 6.9, 7.9, 8.5], "RPBE": [0.26, 0.73, 4.7, 6.0, 7.0], "bonds_at_the_saddle": "Ir–C 2.27 Å", "log10_prefactor": 12.4}, {"step": "CO* → CO(g)", "times": "2", "values": "as above"}, {"step": "2 H* → H2*", "times": "1/2", "values": "as above"}, {"step": "H2* → H2(g)", "times": "1/2", "values": "as above"}, {"step": "Ir* → Ir(s)", "values": "as above"}]}, "by_thermodynamics": {"about": "Each reactant's most favourable overall reaction by itself or with the film, whatever its rate, among the calculated solids and this network's gases, by rev-vdW-DF2's free energy at 300 °C.", "Ir(hfac)(CO)2": {"reaction": "Ir(hfac)(CO)2(g) → 5/6 IrF6(s) + 1/6 Ir(s) + 5 C(s) + 2 CO2(g) + HF(g)", "electronic energy, and free energy at 200, 300 and 400 °C with each gas at 1 bar, in eV": {"rev-vdW-DF2": [-0.59, -1.8, -2.03, -2.26], "r²SCAN+rVV10": [-0.62, -1.82, -2.05, -2.28], "optB88-vdW": [-0.9, -2.1, -2.33, -2.56], "RPBE": [0.02, -1.19, -1.42, -1.65]}, "agreement": "The functionals agree on the sign at 300 °C, where they differ by up to 0.91 eV, or 46% of its mean size."}, "(CH3)3CNH2": {"reaction": "(CH3)3CNH2(g) → 5/4 C(s) + 1/2 N2(g) + 11/4 CH4(g)", "electronic energy, and free energy at 200, 300 and 400 °C with each gas at 1 bar, in eV": {"rev-vdW-DF2": [-0.53, -2.19, -2.48, -2.77], "r²SCAN+rVV10": [-0.49, -2.15, -2.44, -2.73], "optB88-vdW": [-0.62, -2.29, -2.58, -2.87], "RPBE": [-0.92, -2.58, -2.88, -3.17]}, "agreement": "The functionals agree on the sign at 300 °C, where they differ by up to 0.44 eV, or 17% of its mean size."}}, "decomposition_in_the_gas": {"method": "Single points in Gaussian bases in our DFT code, on PBE0-D3(BJ) structures, for the single steps that a search with the learned potential OrbMol-v2 found likeliest. Saddles have transition-state theory's rates, and bonds that break without one a ceiling, from rejoining at every collision. The rates are for 10 Pa of the vapour in 100 Pa of N2, and are forward ones alone, so less is lost where the products rejoin. Surfaces, chains and routes of several steps aren't counted, and can be far faster. Against 5 measured rates of silanes' and aluminium alkyls' eliminations at high pressure, the rates were off by a mean factor of 18.1 in ωB97M-V, 19.8 in PBE0-D3(BJ) and 86.0 in r²SCAN-D4. As free-energy barriers, in ωB97M-V, 8 differences between them of over 0.2 eV (0.68 on average) were 29% off, and 100% had the right sign. So ωB97M-V missed our pass mark (tenfold, with differences under 50% off and 85% right in sign). No transition metal's rate was checked, nor the slowing at low pressure. These rates aren't in the simulation.", "Ir(hfac)(CO)2": {"fastest_at_400_°C": "Ir(hfac)(CO)2 → Ir(hfac)(CO) + CO", "log10 of a ceiling on the calculated channels' forward rate per second at 200, 300 and 400 °C": {"ωB97M-V": [-11.9, -6.6, -2.9], "PBE0-D3(BJ)": [-14.6, -9.0, -4.9], "r²SCAN-D4": [-12.3, -7.7, -4.5], "ωB97M(2)": [-13.8, -8.2, -4.3], "CCSD(T)": [-13.0, -7.5, -3.6]}}, "(CH3)3CNH2": {"fastest_at_400_°C": "(CH3)3CNH2 → CH3C(CH3)NH2 + CH3", "log10 of a ceiling on the calculated channels' forward rate per second at 200, 300 and 400 °C": {"ωB97M-V": [-17.9, -11.6, -7.0], "PBE0-D3(BJ)": [-16.1, -9.9, -5.6], "r²SCAN-D4": [-13.8, -7.9, -3.9], "ωB97M(2)": [-18.6, -12.3, -7.6], "CCSD(T)": [-18.3, -11.8, -7.1]}}}}, "simulated_growth": {"about": "Simulated every 25 °C. Growth is the metal's atoms a nm² in the last cycle, and counts from 0.15. It's unlimited, as in chemical vapour deposition, if it's over 30 or if a dose of the precursor by itself still deposits over a quarter as much after 200 to 1,900 s of it, on the shared steps, which lack any traps or routes that this cycle's add. That deposit may then still be changing, by tenfold or more. What one reactant deposits otherwise is named at about that share, and etching is a net loss of the metal. Such rates assume an endless supply of gas. Self-limited growth needn't be saturated, since the cycle may clear the residues that stop a reactant by itself. A window is where growth is self-limited, the metal's share of the deposit is within 9 at.% of the film's, the precursor doesn't go on depositing with its residues, and no foreign solid is named. One is named only if it's favoured at the end of every dose (in unlimited growth, of the precursor's), among the elements and the incomplete set of compounds, nearly all binary, that were calculated. The face also has to hold over one atom a nm² of each of its foreign elements, even if only in whole ligands, so a solid may be favoured within a window too. Of several, the one that gains most for each of its atoms is named, though another may be more stable. All four functionals put every checked deposition from a halide, a carbonyl or RuO4 too far uphill, by about half of its enthalpy's mean size, so a lack of growth, or etching, may be false even where they agree.", "doubt": "The precursor's carbon has no sink in the model's main runs, so any that stays shuts the face, and limits the growth by assumption. A lack of deposition by the precursor alone, or a window's upper end, is therefore no sign that it's stable. In the other limit, if its carbon can also become graphite with no barrier, which may be too easy, the precursor alone still stops up to 650 °C in rev-vdW-DF2. Other residues, or fragments that don't reach bare C, can still shut the face, so that is no sign of stability either. ", "rev-vdW-DF2": {"outcomes": {"50 to 600 °C": "no growth of Ir, with solid C favoured", "625 to 650 °C": "self-limited growth, with solid C favoured"}, "°C": [100, 150, 200, 250, 300, 350, 400], "Ir in a cycle": [0, 0, 0, 0, 0, 0, 0], "Ir from the precursor alone, with no sink for its carbon": [0, 0.011, 0, 0, 0, 0, 0], "Ir from the precursor alone, if its residues can form solids, and its carbon graphite, with no barrier": [0, 0.013, 0, 0, 0, 0, 0], "C left in broken ligands by its first dose": [6.0, 6.3, 6.9, 11, 12, 12, 11], "at_400_°C_where_the_cycles_give_no_growth": {"left_on_each_nm2": {"CF*": 7.0, "CF3C(O)CC(CF3)O*": 0.59, "CF3CO*": 0.41, "CCF3*": 0.25}}}, "r²SCAN+rVV10": {"outcomes": {"50 to 650 °C": "no growth of Ir, with solid C favoured"}, "°C": [100, 150, 200, 250, 300, 350, 400], "Ir in a cycle": [0, 0, 0, 0, 0, 0, 0.006], "Ir from the precursor alone, with no sink for its carbon": [0, 0, 0, 0, 0, 0, 0], "Ir from the precursor alone, if its residues can form solids, and its carbon graphite, with no barrier": [0, 0, 0.0057, 0, 0, 0, 0], "C left in broken ligands by its first dose": [6.8, 6.3, 6.6, 8.8, 12, 12, 12], "at_400_°C_where_the_cycles_give_no_growth": {"left_on_each_nm2": {"CH3C(C)C*": 3.5, "N*": 1.6, "CF*": 1.1, "CH*": 0.3}, "most_limiting_step": "C2H2* → C2H2(g), in the dose and purge of (CH3)3CNH2. Its barrier on the bare face is 3.38 eV. Made ten times faster both ways, it raises the growth a few cycles later from 0.006 to 0.18, the most of 29 tried that pile up no residue. Over the last 20 of 200 more cycles the mean growth is 0.18 with that haste, and 0.0061 without."}}, "optB88-vdW": {"outcomes": {"50 to 350 °C": "no growth of Ir, with solid C favoured", "375 °C": "self-limited growth, with solid C favoured", "400 to 600 °C": "no growth of Ir, with solid C favoured", "625 to 650 °C": "self-limited growth, with solid C favoured"}, "°C": [100, 150, 200, 250, 300, 350, 400], "Ir in a cycle": [0, 0, 0, 0, 0.0052, 0.11, 0], "Ir from the precursor alone, with no sink for its carbon": [0, 0.016, 0, 0, 0, 0, 0], "Ir from the precursor alone, if its residues can form solids, and its carbon graphite, with no barrier": [0, 0.018, 0, 0, 0, 0, 0], "C left in broken ligands by its first dose": [6.4, 6.5, 7.6, 12, 13, 13, 12], "at_350_°C_where_the_cycles_give_no_growth": {"left_on_each_nm2": {"CH3C(C)C*": 3.1, "N*": 2.4, "CF*": 0.93, "CH*": 0.28}, "most_limiting_step": "C2H2* → C2H2(g), in the dose and purge of (CH3)3CNH2. Its barrier on the bare face is 2.89 eV. Made ten times faster both ways, it raises the growth a few cycles later from 0.11 to 0.47, the most of 23 tried that pile up no residue. Over the last 20 of 200 more cycles the mean growth is 0.43 with that haste, and 0.1 without."}}, "RPBE": {"outcomes": {"50 to 175 °C": "no growth of Ir", "200 to 650 °C": "no growth of Ir, with solid C favoured"}, "°C": [100, 150, 200, 250, 300, 350, 400], "Ir in a cycle": [0, 0, 0, 0, 0, 0, 0], "Ir from the precursor alone, with no sink for its carbon": [0, 0, 0, 0, 0, 0, 0], "Ir from the precursor alone, if its residues can form solids, and its carbon graphite, with no barrier": [0, 0, 0, 0, 0, 0, 0], "C left in broken ligands by its first dose": [0, 0, 0, 0, 0, 0, 0], "at_400_°C_where_the_cycles_give_no_growth": {"left_on_each_nm2": {"C*": 2.4, "CF*": 0.071}, "most_limiting_step": "The face is still slowly filling with C, of which the doses remove less than they bring."}}, "rev-vdW-DF2, if every adsorbate crowds every other": {"50 to 575 °C": "no growth of Ir, with solid C favoured", "600 to 650 °C": "self-limited growth, with solid C favoured"}}, "one_simulated_cycle": {"about": "Cycle 5 of rev-vdW-DF2's simulation at 625 °C, on each nm². Only the largest amounts are given.", "doses": [{"dose": "Ir(hfac)(CO)2", "gases_given_off_less_taken_up": {"CO(g)": 5.3, "Ir(hfac)(CO)2(g)": -1.3, "H2(g)": 0.35, "C2H2(g)": 0.21, "HF(g)": 0.13, "CF3CHO(g)": 0.064, "HCN(g)": 0.0093}, "left_after_its_purge": {"CF*": 8.3, "C*": 0.74, "C2*": 0.28}}, {"dose": "(CH3)3CNH2", "gases_given_off_less_taken_up": {"H2(g)": 520, "C2H2(g)": 230, "(CH3)3CNH2(g)": -150, "HCN(g)": 150, "HF(g)": 7.7, "NH3(g)": 0.01, "CH3CCH(g)": 0.0066}, "left_after_its_purge": {"C*": 3.7, "C2*": 0.89, "CF*": 0.69}}]}, "simulated_window_up_to_400_°C": {"rev-vdW-DF2": "none", "r²SCAN+rVV10": "none", "optB88-vdW": "none", "RPBE": "none", "agreement": "No functional has one.", "rev-vdW-DF2, if every adsorbate crowds every other": "none", "self-limited growth, without the window's other conditions": {"rev-vdW-DF2": "none", "r²SCAN+rVV10": "none", "optB88-vdW": "375 °C", "RPBE": "none"}}}